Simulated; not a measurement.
{"formula": "Bi2CoTiO6", "space_group": "P2_1/c", "property": "refractive index and optical absorption", "method": {"name": "r²SCAN+U by independent particles, moved to HSE06's gap, without excitons, local fields, phonons or spin–orbit coupling", "program": "dft", "known_error": "We have no test on magnets, and in our tests on 54 other crystals with direct gaps over 1.2 eV, it missed the refractive index measured below the gap by 3% on average."}, "notes": ["In a magnet one shift for all transitions is crude, and those within an ion's own shell, which colour many such crystals, are missing. If p, d or f levels of Bi form a band edge, spin–orbit coupling mixes them, which can brighten a weak or forbidden transition, though not one that parity forbids, and can shrink the spread between polarisations.", "Spin–orbit coupling, which is left out, narrows the band gap by an estimated 0.35 eV, and may move the onsets by as much. A solar cell's efficiency could be far from this one.", "The onsets share the error of HSE06's gap. In our tests on 44 magnetic insulators of 3d metals, HSE06 missed the measured gap, mostly an edge of absorption, by 0.7 eV on average, and was usually too wide.", "The remaining notes are on the crystal's structure and ground state.", "In our tests on oxides, the gap in r²SCAN with a U missed measured ones by 0.5 eV on average, and was about as often too wide as too narrow.", "With spin–orbit coupling a gap in r²SCAN+U is usually too narrow, so it needn't be nearer the real one than the gap without.", "r²SCAN+U can choose the wrong magnetic order, or give one to a crystal that really has none."], "caution": "The crystal's structure or ground state is in some doubt; see the notes after the results.", "structure": {"cell": {"a": 5.443, "b": 5.721, "c": 9.48, "beta": 124.49}, "sites": [["Bi", "4e", 0.239, 0.0501, 0.7483], ["Co", "2a", 0, 0, 0], ["Ti", "2d", 0.5, 0, 0.5], ["O", "4e", 0.1549, 0.1849, 0.4547], ["O", "4e", 0.269, 0.7087, 0.4484], ["O", "4e", 0.3598, 0.033, 0.2571]], "relaxed_in": "r²SCAN+U (U = 2.3 eV on Co and 1.4 eV on Ti)", "starting_structure": "a calculated one from the Open Quantum Materials Database"}, "values": {"refractive_index_at_long_wavelengths": 2.54, "electronic_permittivity": 6.44, "refractive_index_at_589_nm": 2.67, "refractive_index_at_589_nm_by_polarisation": {"perpendicular to the ab plane": 2.66, "along b": 2.66, "along a": 2.7}, "birefringence_at_long_wavelengths": 0.038, "birefringence_at_589_nm": 0.045, "abbe_number": 15, "onset_of_direct_absorption_at_1_per_μm_eV": 3.44, "onset_above_band_gap_eV": 0.28, "onset_of_direct_absorption_at_10_per_μm_eV": 3.7, "direct_absorption_at_589_nm_per_μm": 0, "efficiency_of_an_ideal_solar_cell_0.5_μm_thick_by_direct_absorption_percent": 1.6}, "ground_state": {"method": "r²SCAN+U", "program": "dft", "energy_above_hull_meV_per_atom": 35, "magnetic_order": "antiferromagnetic"}, "notes_on_the_results": {"notes": ["Every transition is moved up by 0.68 eV, which makes the least direct gap 3.17 eV, as in HSE06. That is also its band gap.", "The transition across r²SCAN+U's least direct gap is weak: its Kane energy 2|p|²/m is 0.02 eV, as a mean over polarisations. That is summed over the 2 transitions within about 0.03 eV of the lowest. The first transition at that point whose mean Kane energy is 1 eV or more lies 0.75 eV higher.", "Some polarisation reaches 1 per μm at 3.32 eV, and at 3.55 eV all of them do, a spread of 0.23 eV. The first polarisation lies at 8° from a and the last along b, 90° apart.", "Up to 10 eV, the mean ε₂, smoothed by 0.1 eV, has a peak of 9.4 at 5.8 eV.", "Sunlight (AM1.5G) offers 1.2 mA/cm² above the band gap of 3.17 eV, of which a film 500 nm thick on a mirror, with no reflection at its front, absorbs 0.6. With only the radiative loss of a perfect absorber with that gap, a film's efficiency would be 1.6%.", "The remaining notes are on the crystal's structure and ground state.", "The ground state's band edges weren't searched for again with spin–orbit coupling, so its gap with that may be too wide."]}, "run_times": {"this_property": ["HSE06 single point with band energies (40 atoms, 18 k-points, bands at 6 k-points, spin-polarised): 2.2 min on 32 vCPUs (AMD EPYC).", "r²SCAN+U single point with independent-particle optics (40 atoms, 80 k-points, 339 bands, k·p interpolation between the k-points, spin-polarised): 3.1 min on 16 vCPUs (AMD EPYC).", "r²SCAN+U single point with independent-particle optics (40 atoms, 80 k-points, 1 k-point for the optics, 95 empty bands, spin-polarised): 2.2 min on 16 vCPUs (AMD EPYC).", "Together these used 2.6 vCPU-hours."]}}